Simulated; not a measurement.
{"formula": "Al2.5Fe1.5C3", "space_group": "R-3m", "property": "random alloy", "of": {"alloy": "(Al1-xFex)4C3", "x": 0.375}, "method": {"name": "r²SCAN on a special quasirandom cell of 56 atoms, at 0 K and without the entropy of mixing", "program": "The DFT code, and icet 4.0 for the arrangement", "known_error": "We have no test on such alloys, and in our tests on eight alloys of two metals, the mixing energy missed the measured or fitted one by 17 meV per atom on average, and by 48 in Cu–Au."}, "notes": ["In our tests on metals, r²SCAN made strong magnets' moments 14% too large on average, and gave moments to many that have no magnetic order, which can also shift a mixing energy.", "The distances are means over each shared site's 4 nearest atoms.", "Fe is spread evenly over 2 kinds of site, though real atoms may prefer one.", "r²SCAN puts the magnetic metals Cr, Fe and Co too low in energy beside many of their compounds, so one that has been made can seem unstable, most of all where that element is among its competing phases. In our tests, the formation energies of CoSb, Co₂P, Zr₂Co, HfCo₂, FeGe, FeSi and Cr₃Si lay about 0.1 to 0.2 eV per atom above measured ones, but those of Pt's alloys with Cr or Fe (CrPt₃, FePt, FePt₃ and Fe₃Pt) lay about as far below."], "caution": "Some of these results are doubtful; see the notes after them.", "values": {"mixing_energy_meV_per_atom": 147.2, "interaction_parameter_eV_per_shared_site": 1.099, "formation_energy_eV_per_atom": 0.175, "net_spin_moment_μB_per_atom": null, "mean_sizes_of_spin_moments_in_atomic_spheres_μB": {"Fe": 2.65, "C": 0.05}, "density_g_per_cm3": 3.95, "volume_Å3_per_atom": 11.25, "volume_above_vegards_law_percent": 4.3, "mean_nearest_neighbour_distances_Å": {"Al–C": 2.05, "Fe–C": 2.05}}, "structure": {"cell": {"a": 3.342, "c": 24.42}, "sites": [[{"Al": 0.625, "Fe": 0.375}, "6c", 0, 0, 0.1288], [{"Al": 0.625, "Fe": 0.375}, "6c", 0, 0, 0.295], ["C", "3a", 0, 0, 0], ["C", "6c", 0, 0, 0.2159]], "relaxed_in": "r²SCAN", "starting_structure": "one between the relaxed Al4C3 and Fe4C3, both begun in the structure of Al4C3, which is a measured one from the Crystallography Open Database"}, "ground_state": {"method": "r²SCAN", "program": "dft", "energy_above_hull_meV_per_atom": 344}, "notes_on_the_results": {"notes": ["Those differ slightly, which adds to the error of any difference between the runs, and can by itself fail a check.", "The cell has no gap in r²SCAN, so HSE06 wasn't run.", "Among measured and predicted phases the hull is of Al4C3 (R-3m), Fe2Al (P-3m1) and C, and lies 197 meV per atom below the end members in this structure, from which the mixing energy is taken.", "The mixing energy takes the end members on the cell's own k-points, and would be 147.2 meV per atom with them on their usual meshes. In our tests on small cells of metals, the k-points left errors of up to 4 meV per atom in the mixing energy.", "The cell's spins were started in the antiferromagnetic order that was found for Fe4C3. No other start was tried, so a lower state may exist, and a real alloy's spins may be disordered. The mixing energy is taken from each end member's own lowest state, which for Al4C3 has no moments.", "The structure is the supercell's average, in Al4C3's symmetry, and the atoms lie up to 0.71 Å from its sites. A learned potential took the relaxation's first steps, and DFT finished it.", "The formation energy is relative to fcc Al, ferromagnetic bcc Fe and graphite.", "The cell's net moment of 0.01 μB per atom doesn't count as a value, since it may depend on this one arrangement, and on how its spins were started."]}, "run_times": {"this_property": ["r²SCAN single point, 2 runs (7 atoms): 3 s (121 k-points, spin-polarised) and 3 s (578 k-points) on 4 vCPUs (AMD EPYC).", "r²SCAN relaxation (7 atoms, 121 k-points, 5 steps): 3 s on 4 vCPUs (AMD EPYC).", "r²SCAN single point with band energies, 2 runs (7 atoms, 121 k-points): 3 s (bands at 95 k-points) and 9 s (bands at 22 k-points) on 4 vCPUs.", "The learned potential PET-OMat, first guess at the structure, which DFT may not use (7 atoms): 8 s on 4 vCPUs (AMD EPYC).", "r²SCAN single point, 31 runs: from 6 s to 43 s (both of those: 7 atoms, 578 k-points, spin-polarised, light settings) on 4 vCPUs, summing to 9.6 min.", "r²SCAN single point, 15 runs: from 10 s (14 atoms, 392 k-points, spin-polarised, light settings) to 2.0 min (56 atoms, 192 k-points, spin-polarised) on 16 vCPUs, summing to 7.0 min.", "r²SCAN relaxation, 10 runs (spin-polarised): from 13 s (7 atoms, 722 k-points, 7 steps) to 4.9 min (56 atoms, 72 k-points, 6 steps) on 16 vCPUs, summing to 8.8 min.", "r²SCAN relaxation, 2 runs (7 atoms, spin-polarised): 11 s (338 k-points, 2 steps) and 28 s (169 k-points, 12 steps) on 4 vCPUs (Intel Xeon).", "r²SCAN single point, 2 runs (7 atoms, 578 k-points, spin-polarised, light settings): 61 s to 5.3 min each on 4 vCPUs (Intel Xeon).", "r²SCAN relaxation (7 atoms, 675 k-points, spin-polarised, 4 steps): 64 s on 16 vCPUs (Intel Xeon).", "r²SCAN single point with band energies (14 atoms, 968 k-points, bands at 165 k-points, spin-polarised): 37 s on 16 vCPUs (AMD EPYC).", "The learned potential PET-OMat, relaxations of the shaken end members, with the choice of their supercell (56 atoms): 15 s on 4 vCPUs (Intel Xeon).", "icet and the learned potential PET-OMat, search for a special quasirandom structure, and its relaxation to start DFT from (56 atoms): 24 s on 4 vCPUs (Intel Xeon).", "r²SCAN relaxation, with its SCF unconverged (56 atoms, 72 k-points, spin-polarised): 51 min on 16 vCPUs (Intel Xeon).", "r²SCAN relaxation, unconverged (56 atoms, 72 k-points, spin-polarised, 6 steps): 2.5 h on 32 vCPUs (Intel Xeon).", "Together these used 99 vCPU-hours.", "Its runs, timed or not, include those on its pure end members."]}}